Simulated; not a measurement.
{"formula": "Tl5TaSe6", "space_group": "C2/m", "property": "Bader charges", "method": {"name": "r²SCAN+rVV10, with Bader's analysis of the density", "program": "our DFT code", "known_error": "In our tests on over 100 crystals, our DFT code's and VASP's mean charges of an element differed by 0.01 e in the median, and by about 0.3 e at most, in perchlorates, where our DFT code's match a calculation with all the electrons."}, "notes": ["Sites are numbered by element in the order of the structure's list, and are given only where an element's atoms differ by 0.05 e or more.", "A Bader charge is not an oxidation state: in a salt it's usually smaller, and in an alloy it also counts how the atoms share the space.", "Our own script averages the atoms' charges, and gives any maximum of the density on a bond between two like atoms of a non-metal or metalloid to those atoms.", "Electrons between the atoms, as in an electride, count as an atom's unless the density has a maximum there.", "The values leave out spin–orbit coupling."], "values": {"mean_charges_e": {"Tl": 0.6, "Ta": 1.88, "Se": -0.81}, "charges_of_unlike_sites_e": {"Tl1": 0.57, "Tl2": 0.55, "Tl3": 0.67}, "mean_basin_volumes_Å3": {"Tl": 27.8, "Ta": 13.9, "Se": 29.5}}, "structure": {"cell": {"a": 7.304, "b": 12.465, "c": 7.588, "beta": 107.53}, "sites": [["Tl", "2a", 0, 0, 0], ["Tl", "4g", 0, 0.3235, 0], ["Tl", "4h", 0, 0.1632, 0.5], ["Ta", "2d", 0, 0.5, 0.5], ["Se", "4i", 0.2837, 0, 0.7186], ["Se", "8j", 0.213, 0.3542, 0.7018]], "relaxed_in": "r²SCAN+rVV10", "starting_structure": "a calculated one from the Alexandria database"}, "ground_state": {"method": "r²SCAN+rVV10", "program": "our DFT code", "energy_above_hull_meV_per_atom": 34, "magnetic_order": "none"}, "run_times": {"this_property": ["Our DFT code, r²SCAN+rVV10 single point with Bader charges (12 atoms, 256 k-points): 25 s on 16 vCPUs (Intel Xeon)."]}}